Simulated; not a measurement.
{"formula": "Pr2O3", "space_group": "P-3m1", "property": "relaxed structure and ground state", "method": {"name": "SCAN", "program": "VASP 6.6.1", "in_general": "The crystal is relaxed with density functional theory in VASP, a plane-wave PAW code, using SCAN, a meta-GGA functional, with spin. DFT starts from a learned potential's guess (PET-MAD or PET-OMat) where that lies near the starting structure, and from the starting structure too where the guess goes far. A few collinear magnetic orders are tried wherever a moment survives, and the relaxation keeps the starting symmetry unless such an order lowers it. All this is at 0 K, for perfectly ordered crystals, without zero-point energy, spin–orbit coupling, a Hubbard U or long-range dispersion forces. VASP gives the energies, forces and stresses, and our own optimiser moves the atoms and the cell, with the stress corrected for the finite cutoff.", "caveats": ["Holding 4f in the core can leave false steps in formation energy against La and Lu, which keep it in the valence. We haven't measured them in SCAN. A frozen 4f shell overstates the lanthanides' contraction. In our r²SCAN tests against measured cells, insulators' volumes were typically 2% too large with Pr or Nd and 1 to 2% too small with Dy to Tm, against 0.5% too large with Y, La or Lu.", "A structure of 1926 has it in P321. This is the accepted one, in P-3m1.", "Our PAW files hold the 4f electrons of Pr in the core, as those of a trivalent ion, so its 4f moments and levels are left out unless a method treats that shell by name."]}, "notes": ["Pr is calculated as trivalent, with its 4f electrons held in the core, so their moment and levels are left out.", "Holding 4f in the core can leave false steps in formation energy against La and Lu, which keep it in the valence. We haven't measured them in SCAN. A frozen 4f shell overstates the lanthanides' contraction. In our r²SCAN tests against measured cells, insulators' volumes were typically 2% too large with Pr or Nd and 1 to 2% too small with Dy to Tm, against 0.5% too large with Y, La or Lu."], "structure": {"cell": {"a": 3.879, "c": 6.06}, "sites": [["Pr", "2d", "1/3", "2/3", 0.2475], ["O", "1a", 0, 0, 0], ["O", "2d", "1/3", "2/3", 0.6464]], "relaxed_in": "SCAN", "starting_structure": "a calculated one from the Materials Project", "before_relaxation": {"space_group": "P-3m1", "cell": {"a": 3.889, "c": 6.059}, "sites": [["Pr", "2d", "1/3", "2/3", 0.2472], ["O", "1a", 0, 0, 0], ["O", "2d", "1/3", "2/3", 0.6455]]}}, "values": {"volume_Å3_per_atom": 15.79, "density_g_per_cm3": 6.93, "formation_energy_eV_per_atom": -3.61, "band_gap_eV": 4.16, "least_direct_gap_eV": 4.47, "magnetic_order_without_4f_moments": "none"}, "notes_on_the_results": {"notes": ["Relaxed Pr₂O₃: space group P-3m1, 5 atoms in the primitive cell, 15.79 Å³ per atom, 6.93 g/cm³", "Neighbours: Pr has 7 O (3 at 2.33, 1 at 2.42 and 3 at 2.70 Å). O1 has 6 Pr at 2.70 Å. O2 has 4 Pr (3 at 2.33 and 1 at 2.42 Å). The shortest Pr–Pr distance is 3.74 Å.", "Formation energy: −3.610 eV per atom, from double hcp Pr (space group P6_3/mmc) and O₂ molecules.", "Magnetism: no moments survive from a start with parallel spins. Pr's 4f moment is left out, since its 4f electrons are held in the core.", "Band gap (SCAN): 4.16 eV, indirect, from Γ to K. The least direct gap is 4.47 eV, at K."]}, "run_times": {"this_calculation": ["VASP, SCAN single point, 2 runs (5 atoms): 33 s (75 k-points, spin-polarised, light settings) and 52 s (288 k-points) on 4 vCPUs (AMD EPYC).", "The learned potential PET-OMat, finite-difference Hessian to precondition DFT's relaxation (5 atoms): 9 s on 4 vCPUs (AMD EPYC).", "VASP, SCAN relaxation (5 atoms, 75 k-points, 6 steps): 2.6 min on 4 vCPUs (AMD EPYC).", "VASP, SCAN single point with band energies (5 atoms, 144 k-points, bands at 108 k-points): 2.4 min on 4 vCPUs (AMD EPYC).", "Together these used 26 vCPU-minutes."]}}